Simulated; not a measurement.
{"formula": "Ag2PbCl6", "space_group": "C2/c", "property": "orbital make-up of the electronic states", "method": {"name": "r²SCAN+rVV10, with Löwdin's projections of the states", "program": "our DFT code", "known_error": "In our tests on 61 crystals, our DFT code and VASP agreed within 0.05 eV on a centre and 1 point on a share nine times in ten, but another choice of orbitals often changes a share by 10 to 60% of itself, and typically moves a centre by 0.1 eV, or by 0.3 for an early metal's d and 0.7 for a metal's p."}, "notes": ["Our DFT code projects the states on free atoms' orbitals, made orthogonal by Löwdin's method, and our own script averages over energy, so counts and shares are approximate.", "A shell's centre is the mean energy of the middle 80% of its filled states, over all its element's atoms, and its marks are the means around their 10% and 90% points. Its count includes its share of the bonds, so a formally empty shell has one too.", "Energies are from the Fermi level, and states are counted down to −12 eV, or −17 for Pb 6s, Pb 6p and Cl 3p. A shell may have gaps between its marks, so its centre is a mean and needn't be a level. Weight in a distant band can pull a mark far out, and the centre too.", "Densities of states are of both spins, and are converged to about 5%, except beside narrow peaks and in dips. Those at the Fermi level are averaged over about 0.1 eV, so beside a steep edge they take in its tail.", "The rest of the states lies in shells that aren't named, such as most elements' outer s, or in no orbital, as between the atoms. Most metals' empty p shells aren't projected on, so their neighbours' counts and shares take in part of that weight.", "These states are calculated without spin–orbit coupling, which would split Pb 6p.", "The remaining notes are on the crystal's structure and ground state.", "r²SCAN+rVV10 puts Cu's and Ag's filled d levels too high, so such a compound's gap is typically 1 to 2 eV too narrow, and can close."], "caution": "The crystal's structure or ground state is in some doubt; see the notes after the results.", "values": {"filled_shells": {"Ag 4d": {"electrons_per_atom": 9.5, "centre_eV": -3.6, "lower_mark_eV": -5.1, "upper_mark_eV": -1.6}, "Pb 6s": {"electrons_per_atom": 2.0, "centre_eV": -6.57, "lower_mark_eV": -7.9, "upper_mark_eV": -1.3}, "Pb 6p": {"electrons_per_atom": 1.2, "centre_eV": null, "lower_mark_eV": null, "upper_mark_eV": -1.7}, "Cl 3p": {"electrons_per_atom": 5.4, "centre_eV": -2.46, "lower_mark_eV": -4.9, "upper_mark_eV": -1.0}}, "states_at_the_fermi_level_per_eV_per_atom": 0.14, "mean_states_per_eV_per_atom_in_ranges_from_the_fermi_level": {"−1.5 to 0 eV": 0.81, "−0.3 to 0 eV": 0.18, "0 to 0.3 eV": 0.2, "0 to 1.5 eV": 0.15}, "shares_at_the_fermi_level_percent": {"Cl 3p": 63, "Ag 4d": 31, "Pb 6p": 1, "Pb 6s": 1, "the rest": 4}, "states_at_the_fermi_level_per_eV_per_atom_of_its_element": {"Ag 4d": 0.19, "Pb 6s": 0.008, "Pb 6p": 0.008, "Cl 3p": 0.13}}, "structure": {"cell": {"a": 15.413, "b": 9.785, "c": 6.179, "beta": 100.9}, "sites": [["Ag", "8f", 0.2518, 0.1222, 0.2596], ["Pb", "4e", 0, 0.8255, 0.25], ["Cl", "8f", 0.0945, 0.1362, 0.2002], ["Cl", "8f", 0.092, 0.3979, 0.6453], ["Cl", "8f", 0.2329, 0.1281, 0.7571]], "relaxed_in": "r²SCAN+rVV10", "starting_structure": "a calculated one from the Alexandria database"}, "ground_state": {"method": "r²SCAN+rVV10", "program": "our DFT code", "energy_above_hull_meV_per_atom": 39, "magnetic_order": "none"}, "notes_on_the_results": {"notes": ["Part of Pb 6p lies far down, among the s bands, which pull its lower mark down to −14.8 eV, and can pull its centre too, which comes out at −4.63 eV, so neither is given as a value.", "Within 1.5 eV of the Fermi level the density of states, per eV and atom and averaged over about 0.1 eV, is highest (1.73) at the lower end of that range. Within 1.5 eV of the Fermi level it is lowest (0.000) at the upper end of that range.", "The remaining notes are on the crystal's structure and ground state.", "The crystal's relaxation moved far from the starting structure."]}, "run_times": {"this_property": ["Our DFT code, r²SCAN+rVV10 single point with density of states (18 atoms, 150 k-points, 704-point k-mesh for the density of states): 1.9 min on 16 vCPUs (Intel Xeon)."]}}